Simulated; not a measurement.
{"formula": "Cs3RbTl2I6", "space_group": "C2/m", "property": "electric field gradients and quadrupole couplings", "method": {"name": "r²SCAN+rVV10", "program": "dft", "known_error": "In our tests on 74 crystals, 83 quadrupole couplings of various elements lay typically 10% from the measured ones, and within 25% four times in five, though small ones can be far off."}, "notes": ["The gradients are for atoms at rest. Vzz is the tensor's principal value of largest size. A coupling is the size of eQVzz/h, for the isotope's tabulated quadrupole moment Q (Stone, IAEA, INDC(NDS)-0833, 2021). A site's number counts its element's sites in the structure's order.", "Spin–orbit coupling is left out, which can move the gradients at and beside Tl and I. In our tests it moved some heavy elements' by next to nothing, and Bi's in Bi₂Se₃ by over half.", "We haven't compared a gradient at Tl with measurement, so the known error doesn't cover it.", "The remaining notes are on the crystal's structure and ground state.", "Without spin–orbit coupling, the gap in r²SCAN+rVV10 of a halide of Tl or Pb is typically about 10% too narrow.", "With spin–orbit coupling a gap in r²SCAN+rVV10 is usually too narrow, so it needn't be nearer the real one than the gap without."], "structure": {"cell": {"a": 8.99, "b": 15.574, "c": 9.064, "beta": 109.32}, "sites": [["Cs", "2a", 0, 0, 0], ["Cs", "4g", 0, 0.3354, 0], ["Rb", "2d", 0, 0.5, 0.5], ["Tl", "4h", 0, 0.1675, 0.5], ["I", "4i", 0.2343, 0, 0.725], ["I", "8j", 0.2463, 0.3298, 0.7275]], "relaxed_in": "r²SCAN+rVV10", "starting_structure": "a calculated one from the Alexandria database"}, "values": {"sites": {"Cs1": {"Vzz_1e21_V_per_m2": -2.99, "asymmetry": 0.19, "isotope": "133Cs", "quadrupole_coupling_size_MHz": 0.248, "highest_NQR_line_MHz": 0.053}, "Cs2": {"Vzz_1e21_V_per_m2": -2.65, "asymmetry": 0.02, "isotope": "133Cs", "quadrupole_coupling_size_MHz": 0.22, "highest_NQR_line_MHz": 0.047}, "Rb": {"Vzz_1e21_V_per_m2": 1.37, "asymmetry": 0.09, "isotope": "87Rb", "quadrupole_coupling_size_MHz": 4.41, "highest_NQR_line_MHz": 2.21}, "Tl": {"Vzz_1e21_V_per_m2": 1.62, "asymmetry": 0.1}, "I1": {"Vzz_1e21_V_per_m2": -4.77, "asymmetry": 0.06, "Vzz_axis": "along its bonds to Cs and Rb", "isotope": "127I", "quadrupole_coupling_size_MHz": 79.4, "highest_NQR_line_MHz": 23.8}, "I2": {"Vzz_1e21_V_per_m2": -4.77, "asymmetry": 0.02, "Vzz_axis": "along its bonds to Cs and Rb", "isotope": "127I", "quadrupole_coupling_size_MHz": 79.3, "highest_NQR_line_MHz": 23.8}}}, "ground_state": {"method": "r²SCAN+rVV10", "program": "dft", "energy_above_hull_meV_per_atom": 37, "magnetic_order": "none"}, "notes_on_the_results": {"notes": ["By Löwdin's projections, I1's p orbital along the axis of Vzz holds 1.84 electrons, and the two across it 1.78 each on average; I2's p orbital along the axis of Vzz holds 1.84 electrons, and the two across it 1.78 each on average. These counts move charge from anions to cations, so they compare only between sites with like neighbours, and to about 0.03 electron. In our tests an imbalance of under 0.2 electron followed the gradient poorly."]}, "run_times": {"this_property": ["r²SCAN+rVV10 single point with electric field gradients (12 atoms, 80 k-points): 9 s on 16 vCPUs (AMD EPYC).", "r²SCAN+rVV10 single point (12 atoms, 80 k-points): 9 s on 16 vCPUs (AMD EPYC).", "Together these used 4.8 vCPU-minutes."]}}